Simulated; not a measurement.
{"formula": "NiSnSb", "space_group": "Pmn2_1", "property": "Bader charges", "method": {"name": "r²SCAN, with Bader's analysis of the density", "program": "our DFT code", "known_error": "In our tests on over 100 crystals, our DFT code's and VASP's mean charges of an element differed by 0.01 e in the median, and by about 0.3 e at most, in perchlorates, where our DFT code's match a calculation with all the electrons."}, "notes": ["A Bader charge is not an oxidation state: in a salt it's usually smaller, and in an alloy it also counts how the atoms share the space.", "Our own script averages the atoms' charges, and gives any maximum of the density on a bond between two like atoms of a non-metal or metalloid to those atoms.", "Electrons between the atoms, as in an electride, count as an atom's unless the density has a maximum there.", "The values leave out spin–orbit coupling.", "The remaining notes are on the crystal's structure and ground state.", "r²SCAN puts grey tin, the reference for Sn, about 0.1 eV per atom too far below white tin, the metal (against the real difference in Mehl et al., arXiv:2010.07168). So a metal's formation energy can be about 0.1 eV too high for each Sn atom, as our fit to measured intermetallics also finds, with a wide scatter. That changes its energy above the hull only where elemental Sn is a competing phase."], "structure": {"cell": {"a": 3.569, "b": 5.374, "c": 6.513}, "sites": [["Ni", "2a", 0, 0.2386, 0], ["Sn", "2a", 0, 0.4594, 0.3519], ["Sb", "2a", 0, 0.046, 0.6436]], "relaxed_in": "r²SCAN", "starting_structure": "a calculated one from the Alexandria database"}, "values": {"mean_charges_e": {"Ni": -0.43, "Sn": 0.38, "Sb": 0.05}, "mean_basin_volumes_Å3": {"Ni": 14.8, "Sn": 22.8, "Sb": 24.9}}, "ground_state": {"method": "r²SCAN", "program": "our DFT code", "energy_above_hull_meV_per_atom": 36, "magnetic_order": "none"}, "run_times": {"this_property": ["Our DFT code, r²SCAN single point with Bader charges (6 atoms, 700 k-points): 46 s on 4 vCPUs (AMD EPYC)."]}}